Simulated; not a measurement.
{"formula": "La4O4SeS2", "space_group": "Amm2", "property": "piezoelectric response", "method": {"name": "r²SCAN, from the Berry phases and stresses of strained cells, the Born charges and the vibrations at Γ, at 0 K", "program": "dft", "known_error": "In our tests of r²SCAN on three crystals like wurtzite, d₃₃ was 2 to 20% from the measured one, and a soft crystal's coefficients, or those whose electrons' and atoms' parts largely cancel, can be much further off."}, "notes": ["The coefficients are the independent ones of one domain, in Voigt's notation, with x along a and y in the plane of a and b. e is for a held strain, and d for a free crystal. Both change sign in the inverted crystal.", "The remaining notes are on the crystal's structure and ground state.", "The gap in r²SCAN is typically 20 to 30% too narrow, by our tests."], "caution": "Some of these results are doubtful; see the notes after them.", "values": {"largest_longitudinal_e_C_per_m2": 0.54, "largest_longitudinal_d_pC_per_N": 20.5, "largest_shear_d_pC_per_N": 52.5, "size_of_hydrostatic_d_pC_per_N": 0.3, "largest_longitudinal_g_mV_m_per_N": 113, "largest_thickness_coupling_k2_percent": 1.6, "largest_shear_thickness_coupling_k2_percent": 15.3, "largest_clamped_film_e31f_C_per_m2": 1.06, "largest_harvesting_figure_GPa": 5.9, "e_C_per_m2": {"e15": 0.66, "e24": -0.06, "e31": 0.1, "e32": -0.03, "e33": -0.01}, "d_pC_per_N": {"d15": 52.5, "d24": -1.3, "d31": 0.9, "d32": -0.3, "d33": -0.3}, "elastic_constants_GPa": {"C11": 143, "C12": 49.9, "C13": 50.5, "C22": 176, "C23": 61.7, "C33": 121, "C44": 47.5, "C55": 12.5, "C66": 49.5}}, "structure": {"cell": {"a": 8.531, "b": 4.068, "c": 13.026}, "sites": [["La", "2a", 0, 0, 0], ["La", "2b", 0.5, 0, 0.011], ["La", "4c", 0.2392, 0, 0.6866], ["O", "2a", 0, 0, 0.5892], ["O", "2b", 0.5, 0, 0.6118], ["O", "4c", 0.246, 0, 0.0866], ["Se", "2a", 0, 0, 0.3113], ["S", "4c", 0.3735, 0, 0.3504]], "relaxed_in": "r²SCAN", "starting_structure": "a calculated one, made by putting other elements into a structure from the Materials Project or the Crystallography Open Database and relaxing it with the learned potential PET-OMat"}, "ground_state": {"method": "r²SCAN", "program": "dft", "energy_above_hull_meV_per_atom": 2, "magnetic_order": "none"}, "notes_on_the_results": {"notes": ["The longitudinal e is largest in size along (x, y, z) = (0.82, 0.00, 0.58), at +0.54 C/m². Of that, −0.06 comes from the electrons with the atoms held, and +0.60 from the atoms' shifts, to which the vibration at 62 cm⁻¹ (36% S, 35% Se and 25% La, by kinetic energy) gives +0.69.", "A plate's most nearly longitudinal thickness vibration has a coupling k² of up to 1.6%, with the plate's normal along (x, y, z) = (0.73, 0.00, 0.68). Along it, the static permittivity with the cell held is 17.4, and the stiffness against stretching is 105 GPa. A shear thickness vibration's k² is up to 15.3%, with the normal along a. Its motion is along (x, y, z) = (0.00, 0.00, 1.00), with an e of 0.66 C/m² in size and a stiffness at zero field of 12.5 GPa. The static permittivity along that normal is 21.6.", "In a film that its substrate holds in the plane, the transverse coefficient e₃₁,f, which is the charge on its faces for a stretch in the plane, is up to 1.06 C/m² in size, with the film's normal along (x, y, z) = (0.92, 0.14, 0.35). With that normal, e₃₁,f is −1.06 C/m² for a stretch along (x, y, z) = (−0.38, 0.23, 0.90), against −0.35 for one across that. Of the −1.06, +0.09 comes from the electrons with the atoms held, and −1.15 from the atoms' shifts, to which the vibration at 62 cm⁻¹ (36% S, 35% Se and 25% La, by kinetic energy) gives −1.42. The harvesting figure e₃₁,f²/ε is up to 5.9 GPa, with the normal along (x, y, z) = (0.91, 0.00, 0.42), where e₃₁,f is 1.05 C/m² in size and the film's relative permittivity is 21.1.", "In size, the largest longitudinal d is 20.5 pC/N, along (x, y, z) = (0.82, 0.00, 0.58). The largest voltage coefficient g of a plate with electrodes on its faces, which is d over the free crystal's permittivity, both along its normal, is 113 mV m/N, along (x, y, z) = (0.75, 0.00, 0.66). The largest shear coefficient of any cut is 52.5 pC/N in size, with the field along a, and the shear in a plane that contains the field. The hydrostatic coefficient, which is the polarisation that an equal pressure on all sides gives, is 0.3 pC/N in size. For a field along the polar axis, in whichever sense gives the larger result, the least of the three principal strain coefficients is −0.3 pC/N. That is no further from zero than its error of 0.8 pC/N, so its sign isn't settled.", "A run warned that its k-mesh is coarse for the Berry phase, since the states at two neighbouring points overlap by only 0.79. So e and the figures that follow from it may be off, by an amount that we haven't tested."]}, "run_times": {"this_property": ["r²SCAN DFPT Γ-point phonons, permittivity and Born charges with their ground state (11 atoms, 80 k-points, 300-point k-mesh for the density and further k-points of its own for the field's response): 3.6 min on 4 vCPUs (AMD EPYC).", "r²SCAN single point with Berry-phase polarisation, 7 runs (11 atoms, 108 k-points): 22 to 32 s each on 4 vCPUs (AMD EPYC), summing to 3.3 min.", "Together these used 27 vCPU-minutes."]}}